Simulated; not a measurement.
{"formula": "HfZr3O8", "space_group": "P1", "property": "point defect", "of": {"defect": "N on O's site", "site": ["O", "1a", 0.3392, 0.361, 0.4006]}, "method": {"name": "r²SCAN supercell at one k-point, searched from several starting structures in PBEsol, relaxed in VASP, given its energies by single points in our DFT code, corrected for its size, and set against HSE06's band edges, with VASP's changes of energy in a larger supercell of 192 atoms", "program": "VASP 6.6.1 for the supercells' structures, with our DFT code for their energies, our DFT code for the band edges and the permittivity, and pydefect 0.10.1 for the correction", "known_error": "Twenty-four acceptors' levels were 0.26 eV from measured ones on average, and mostly too deep; formation energies were 0.5 eV off for Schottky and Frenkel pairs, nearly all in halides, and a like calculation of neutral oxygen vacancies was 0.8 eV off; those tests had no larger supercell, with which 21 acceptors' error fell from 0.22 to 0.16 eV. All those tests but the oxygen vacancies' had VASP's energies for the supercells, and not our DFT code's. The cells weren't relaxed again in our DFT code, which would usually change the energies only slightly. A capture's relaxation and emission peak are more sensitive to that."}, "notes": ["The remaining notes are on the crystal's structure and ground state.", "The gap in r²SCAN is typically 20 to 30% too narrow, by our tests."], "structure": {"cell": {"a": 5.062, "b": 5.088, "c": 5.276, "alpha": 89.92, "beta": 89.98, "gamma": 89.85}, "sites": [["Hf", "1a", 0, 0, 0], ["Zr", "1a", 0.0015, 0.4996, 0.5627], ["Zr", "1a", 0.534, 0.9992, 0.501], ["Zr", "1a", 0.5339, 0.4999, 0.0624], ["O", "1a", 0.1996, 0.8585, 0.6688], ["O", "1a", 0.2, 0.3551, 0.8999], ["O", "1a", 0.3337, 0.8597, 0.1672], ["O", "1a", 0.3392, 0.361, 0.4006], ["O", "1a", 0.732, 0.7508, 0.8025], ["O", "1a", 0.7329, 0.2495, 0.7626], ["O", "1a", 0.8059, 0.7519, 0.3005], ["O", "1a", 0.807, 0.2502, 0.261]], "relaxed_in": "r²SCAN", "starting_structure": "an ordered model of a disordered alloy, made by putting other elements into a structure from the Materials Project or the Crystallography Open Database and relaxing it with the learned potential PET-OMat"}, "values": {"host_band_gap_eV": 5.54, "stable_charges": [3, 2, 1, 0, -1], "further_charges_may_be_stable": true, "transition_levels": [{"charges": "+3/+2", "above_valence_band_eV": 1.54, "below_conduction_band_eV": 4.0}, {"charges": "+2/+1", "above_valence_band_eV": 1.69, "below_conduction_band_eV": 3.85}, {"charges": "+1/0", "above_valence_band_eV": 1.72, "below_conduction_band_eV": 3.82}, {"charges": "0/-1", "above_valence_band_eV": 2.17, "below_conduction_band_eV": 3.37}], "formation_energy_with_fermi_level_at_valence_band_top_eV": {"+3": -2.73, "+2": -1.19, "+1": 0.5, "0": 2.21, "-1": 4.38}, "formation_energy_with_fermi_level_in_mid_gap_eV": 1.62, "growth_for_these_energies": {"favours_the_defect": "most", "chemical_potentials_from_elements_at_0_K_eV": {"N": -1.03, "O": -4.12}, "in_equilibrium_with": ["the phases into which the crystal would decompose, in its place", "N₂ gas at 1000 K and 1 bar", "solid ZrO₂ from the Materials Project", "solid Hf₃O₃N₂ from our own calculations"]}, "unpaired_electrons": {"+3": 0, "+2": 1, "+1": 0, "0": 1, "-1": 0}, "capture_of_a_carrier": {"charge_before": 0, "captures": "electron", "zero_phonon_line_eV": 3.37, "relaxation_energy_eV": null, "mean_phonon_energy_meV": null, "huang_rhys_factor": null, "classical_barrier_to_nonradiative_capture_eV": null, "emission_peak_if_radiative_eV": null, "emission_width_at_300_K_eV": null}}, "ground_state": {"method": "r²SCAN", "program": "our DFT code", "energy_above_hull_meV_per_atom": 18, "magnetic_order": "none"}, "notes_on_the_results": {"notes": ["Charges from +3 to −1 were calculated, in a supercell of 96 atoms whose images lie 10.6 Å apart. There, at one mean-value k-point, away from Γ, VASP relaxed 98 defect structures with PBEsol, and then, with r²SCAN, the best at each charge that the defect held. A relaxation stops, often at its first step in the second functional, once it is predicted to gain under 4 meV more in the first or 8 meV in the second, and that gain is counted. One that runs out of steps may have up to 50 meV left. The size correction (after Kumagai and Oba) uses a static permittivity of 21 to 27 by axis. Each of three sites of O had its own search through the charges. The numbers here are for the site O4, on which the defect costs least in r²SCAN, to within 0.05 eV, at a charge of 0. Of the eight sites that O has, only three were calculated.", "Aligned by the mean electrostatic potential, HSE06's valence-band top lies 0.73 eV below r²SCAN's, and its conduction-band bottom 0.39 eV above r²SCAN's, whose gap is 4.42 eV with the supercell's settings. These values leave out spin–orbit coupling, which hardly changes the ground state's gap. Unless it is said below, a deep level stays put while those edges move, so its depth changes by that edge's shift.", "The formation energies and levels are from single points in our DFT code with r²SCAN, at the same k-point, on the structures that VASP relaxed: the perfect cell's and the defect's at charges of +3, +2, +1, 0 and −1. The elements' energies are our DFT code's too, as the chemical potentials are. The structures, the spins, the orbitals that decide which states count, the changes in the larger supercell and the relaxation that follows a capture are VASP's. So are r²SCAN's own gap and band edges above, and the energy by which the perfect crystal traps a carrier, which therefore compares only roughly with the energies here. Any other structure's energy is VASP's, plus the two codes' difference at the nearest of those charges.", "With r²SCAN, VASP also relaxed the states that are stable or nearly so in a larger supercell, of 192 atoms whose images lie 14.3 Å apart, and corrected them likewise. That changed their energies by +0.03 eV at +3, −0.05 eV at +2, −0.02 eV at +1, 0.00 eV at 0 and −0.01 eV at −1. The results include those changes, while the structures, the relaxation that follows a capture and any other state's energy are the first cell's. Counting from the valence-band top, the first cell alone gave (+3/+2) at 1.61 eV; (+2/+1) at 1.66 eV; (+1/0) at 1.69 eV; (0/−1) at 2.18 eV.", "At a charge of −1, it has 3 Zr at 2.01 to 2.08 Å, where O had 3 Zr at 2.04 to 2.16 Å. At a charge of 0, with one unpaired electron and 69% of the atoms' spin on one N, it has 3 Zr at 2.10 to 2.19 Å, where O had 3 Zr at 2.04 to 2.16 Å. At a charge of +1, it has 1 O at 1.51 Å and 3 Zr at 2.15 to 2.27 Å, where O had 3 Zr at 2.04 to 2.16 Å, and lies 0.4 Å off the site, and one O atom has moved 0.9 Å towards the defect's site. At a charge of +2, with one unpaired electron and 67% of the atoms' spin on one N, it has 1 O at 1.39 Å and 2 Zr at 2.10 to 2.20 Å, where O had 3 Zr at 2.04 to 2.16 Å (of which 1 Zr is now 3.28 Å away), and lies 1.0 Å off the site. At a charge of +3, it has 2 O at 1.44 Å and 2 Zr at 2.17 to 2.21 Å, where O had 3 Zr at 2.04 to 2.16 Å (of which 1 Zr is now 3.81 Å away), and lies 1.5 Å off the site.", "These energies put the crystal 18 meV per atom above its competing phases of other formulas, which is within the functional's error, so it is taken as level with them, which narrows the chemical potentials' range or fixes them.", "At a charge of 0 the defect can capture an electron from the conduction-band bottom, which frees 3.37 eV. The energy that the atoms then give to phonons is too sensitive to the small forces that were left on the initial structure, so it isn't given, and nor is what follows from it. Any error in HSE06's gap passes into these energies. The electron is taken from its band's edge, though by this method it first traps itself in this crystal, by 0.32 eV, which would lower the zero-phonon line by as much.", "The levels on the other sites are only for information, and are from r²SCAN's energies in the first supercell, counted from HSE06's valence-band top. On O6 it costs 0.32 eV less in mid-gap, and has (+3/−1) at 1.69 eV. On O7 it costs 0.33 eV less in mid-gap, and has (+3/+2) at 1.50 eV; (+2/−1) at 1.67 eV.", "N₂ and O₂ are taken as no richer than at 1000 K and 1 bar, and all else is at 0 K. With the Fermi level less than 0.91 eV above the valence-band top, or less than 1.15 eV below the conduction-band bottom, its energy is below zero, so it would form until it had pushed the Fermi level back.", "The charges +2 and +1 are stable by 0.07 eV at most, which is within this method's error, so they may not all be stable. No charge more positive than +3 was calculated, though it may reach one, so a level may be missing, and the formation energy too high. Only the nearest neighbours are listed, so longer bonds may be left out. An element's sites are numbered in the order in which the structure lists them. HSE06 often makes so wide a gap too narrow, by a few tenths of an eV or, in the widest, by over 2 eV, so levels may lie further from one edge or both than is given, and one just inside the true gap may be missed. The edges' error also passes into the formation energies of charged states, and of those with a shallow or localised carrier."]}, "run_times": {"this_property": ["Our DFT code, r²SCAN single point, 7 runs: from 7 s (12 atoms, 72 k-points) to 2.1 min (96 atoms, 1 k-point, spin-polarised) on 4 vCPUs, summing to 6.8 min.", "Our DFT code, HSE06 single point with band energies (12 atoms, 36 k-points, bands at 8 k-points): 76 s on 16 vCPUs (AMD EPYC).", "Our DFT code, r²SCAN single point with band energies (12 atoms, 128 k-points, bands at 4 k-points): 14 s on 4 vCPUs (Intel Xeon 6975P-C).", "Our DFT code, r²SCAN DFPT Γ-point phonons, permittivity and Born charges with their ground state (12 atoms, 72 k-points, further k-points of its own for the field's response): 3.4 min on 4 vCPUs (Intel Xeon Platinum 8259CL).", "pydefect, finite-size charge corrections, 107 runs: 1 to 3 s each on 4 vCPUs, summing to 4.2 min.", "Its runs, timed or not, include those on the perfect crystal, and any on an element, but not those behind its hull of competing phases."]}}